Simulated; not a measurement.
{"formula": "NbO(AsO4)", "space_group": "P4/n", "property": "effective masses", "method": {"name": "r²SCAN without spin–orbit coupling or phonons, as the bare bands' conductivity masses, averaged over each edge's carriers at 300 K", "program": "The DFT code and BoltzTraP2 26.3.1", "known_error": "In our tests against HSE06 with spin–orbit coupling, r²SCAN's mean masses were 8% off for the electrons of 12 semiconductors and 13% off for the holes of nine, which were mostly too light."}, "notes": ["A carrier's mass is the harmonic mean over directions.", "The distance to the next band is the least at one k-point, among the states within 0.1 eV of the edge.", "Coordinates of k are in the reciprocal axes of the conventional cell.", "The remaining notes are on the crystal's structure and ground state.", "In a wide-gap oxide of Ti, V, Nb, Ta, Mo or W, the gap in r²SCAN is typically 0 to 15% below the measured edge of absorption, by our tests."], "structure": {"origin_choice": 2, "cell": {"a": 6.569, "c": 4.083}, "sites": [["Nb", "2c", 0.25, 0.25, 0.2932], ["As", "2a", 0.25, 0.75, 0], ["O", "2c", 0.25, 0.25, 0.7257], ["O", "8g", 0.0464, 0.6974, 0.7675]], "relaxed_in": "r²SCAN", "starting_structure": "a calculated one, made by putting other elements into a structure from the Materials Project or the Crystallography Open Database and relaxing it with the learned potential PET-OMat"}, "values": {"electron_mass_mₑ": 0.81, "electron_masses_by_direction_mₑ": {"in the ab plane": 0.57, "along c": 6.0}, "electron_density_of_states_mass_mₑ": 1.2, "effective_density_of_conduction_states_at_300_K_per_cm3": 3.2e+19, "conduction_bottom_at": "Γ", "distance_to_the_next_conduction_band_eV": 0.48, "hole_mass_mₑ": 3.0, "hole_masses_by_direction_mₑ": {"in the ab plane": 4.7, "along c": 1.7}, "hole_density_of_states_mass_mₑ": 8.6, "effective_density_of_valence_states_at_300_K_per_cm3": 6.4e+20, "valence_top_at": "near k = (0.46, 0.07, 0.5)", "distance_to_the_next_valence_band_eV": 0.0}, "ground_state": {"method": "r²SCAN", "program": "dft", "energy_above_hull_meV_per_atom": 0, "magnetic_order": "none"}, "run_times": {"this_property": ["r²SCAN single point with band energies, 2 runs (14 atoms, 48 k-points): 6 s (bands at 1 k-point) and 7 s (bands at 49 k-points) on 4 vCPUs (AMD EPYC).", "r²SCAN single point with band energies, 4 runs (14 atoms, 48 k-points): from 6 s (bands at 214 k-points) to 9 s (bands at 320 k-points) on 16 vCPUs (AMD EPYC), summing to 30 s.", "BoltzTraP2, band interpolation and Boltzmann transport (14 atoms, 7 bands, 485 irreducible k-points): 7 s on 4 vCPUs (AMD EPYC).", "Together these used 9.3 vCPU-minutes."]}}